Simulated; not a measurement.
{"formula": "Ca2Cu3Ga5", "space_group": "Ibam", "property": "relaxed structure and formation energy", "method": {"name": "r²SCAN", "program": "dft", "known_error": "On alloys and other crystals with few anions or none in our tests, it missed measured formation enthalpies by 0.05 eV per atom and volumes by 1.5% on average. Its competing phases and elements may have used any of our builds. Put on one zero, their energies agreed within 0.13 meV per atom in nine of ten, but about one magnetic run in fifty ended in another state."}, "notes": ["A learned potential took the relaxation's first steps, and DFT finished it. No distortion of lower symmetry was looked for, except any that an order of spins or orbitals brings, so the crystal may be unstable against one.", "The hull is built from a list of measured and predicted phases of these elements, in the same method. Most of those were relaxed by a learned potential and then loosely by DFT, which in a few left the potential's cell as it was.", "In our tests the cohesive energies of 22 transition metals missed by 0.4 eV per atom on average, and a compound carries its elements' errors in proportion.", "The states at the Fermi level are averaged over about 0.1 eV.", "A label such as Cu1 counts that element's sites, in the structure's order.", "The formation energy is relative to fcc Ca, fcc Cu and α-Ga.", "Our list of phases has no other structure of this formula, so none was compared."], "values": {"formation_energy_eV_per_atom": -0.389, "energy_above_hull_meV_per_atom": 14, "cohesive_energy_eV_per_atom": 3.39, "band_gap_eV": 0.0, "states_at_fermi_level_per_eV_per_atom": 0.34, "unenhanced_sommerfeld_coefficient_mJ_per_K2_per_mol_of_atoms": 0.81, "density_g_per_cm3": 5.78, "volume_Å3_per_atom": 17.78, "magnetic_order": "none", "dimensions_of_bonding": 3, "is_polar": false, "nearest_neighbours_Å": {"Cu–Ga": 2.41, "Ca–Ga": 3.06}, "neighbours": {"Ca": "10 Ga at 3.06 to 3.32 Å and 6 Cu at 3.15 to 3.39 Å", "Cu1": "6 Ga (4 at 2.47 and 2 at 2.86 Å), 2 Cu at 2.93 Å and 4 Ca at 3.39 Å [distorted cuboctahedron]", "Cu2": "5 Ga (1 at 2.41, 2 at 2.46 and 2 at 2.47 Å) and 4 Ca (1 at 3.15, 2 at 3.18 and 1 at 3.23 Å)", "Ga1": "4 Cu at 2.46 Å, 4 Ga (2 at 2.93 and 2 at 2.98 Å) and 4 Ca at 3.30 Å [distorted cuboctahedron]", "Ga2": "3 Cu (2 at 2.47 and 1 at 2.86 Å), 5 Ga (2 at 2.59, 2 at 2.93 and 1 at 2.98 Å) and 4 Ca (2 at 3.29 and 2 at 3.32 Å) [distorted cuboctahedron]", "Ga3": "3 Cu (1 at 2.41 and 2 at 2.47 Å), 2 Ga at 2.59 Å and 4 Ca (1 at 3.06, 2 at 3.16 and 1 at 3.19 Å)"}, "lowest_mixture_of_other_formulas": [{"formula": "CaCu9Ga4", "space_group": "I4/mcm", "share_of_atoms": 0.4, "formation_energy_eV_per_atom": -0.201, "structure_is_from": "Alexandria"}, {"formula": "CaGa2", "space_group": "P6_3/mmc", "share_of_atoms": 0.386, "formation_energy_eV_per_atom": -0.601, "structure_is_from": "the Materials Project"}, {"formula": "CaCuGa3", "space_group": "Cmcm", "share_of_atoms": 0.214, "formation_energy_eV_per_atom": -0.424, "structure_is_from": "Alexandria"}], "energy_above_that_mixture_meV_per_atom": 14}, "structure": {"cell": {"a": 10.41, "b": 11.668, "c": 5.856}, "sites": [["Ca", "8j", 0.245, 0.3708, 0], ["Cu", "4a", 0, 0, 0.25], ["Cu", "8j", 0.1261, 0.6268, 0], ["Ga", "4b", 0.5, 0, 0.25], ["Ga", "8g", 0, 0.2448, 0.25], ["Ga", "8j", 0.1427, 0.1129, 0]], "relaxed_in": "r²SCAN", "before_relaxation": {"source": "a guess, made by putting other elements into a known structure and scaling its cell", "space_group": "Ibam", "cell": {"a": 10.337, "b": 12.004, "c": 6.067}, "sites": [["Ca", "8j", 0.2492, 0.3719, 0], ["Cu", "4a", 0, 0, 0.25], ["Cu", "8j", 0.1258, 0.6242, 0], ["Ga", "4b", 0.5, 0, 0.25], ["Ga", "8g", 0, 0.2513, 0.25], ["Ga", "8j", 0.1348, 0.1165, 0]]}}, "notes_on_the_results": {"notes": ["No lower state came from starting with parallel spins."]}, "run_times": {"relaxation_and_ground_state": ["The learned potential PET-MAD, first guess at the structure, which DFT may not use (20 atoms): 15 s on 4 vCPUs (AMD EPYC).", "r²SCAN single point, 2 runs (20 atoms): 30 s (96 k-points, light settings) and 43 s (32 k-points, spin-polarised) on 4 vCPUs (Intel Xeon).", "r²SCAN single point, 3 runs (20 atoms): from 22 s (96 k-points, spin-polarised, light settings) to 29 s (288 k-points) on 16 vCPUs (Intel Xeon), summing to 74 s.", "r²SCAN relaxation, 2 runs (20 atoms): 12 s (144 k-points, 5 steps) and 47 s (288 k-points, 4 steps) on 16 vCPUs.", "r²SCAN single point with band energies (20 atoms, 144 k-points, bands at 122 k-points): 37 s on 16 vCPUs (Intel Xeon).", "Together these used 51 vCPU-minutes."]}}